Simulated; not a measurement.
{"what": "the Al 2p, Ti 2p and O 1s XPS lines at a defect", "defect": "a vacancy of O", "place": "1.9 Å from the electrode's outer plane at interface 1", "stack": "amorphous Al₂O₃ between TiN(001) electrodes with 5.2 more O per nm²", "series": ["XPS lines: A vacancy of O, in a stack of amorphous Al₂O₃ between TiN(001) electrodes with 5.2 more O per nm², by its depth", "XPS lines: A vacancy of O at the interface, for amorphous Al₂O₃ between electrodes, by the electrode"], "model": "The clean cell has 312 atoms and an area of 116 Å², with sides of 10.8 and 10.8 Å. It repeats the electrode and the oxide with no vacuum, so it's a shorted capacitor with two interfaces, whose outer planes of metal are 18.9 Å apart. The electrode is 5 atomic planes of rock-salt TiN(001). It has r²SCAN's lattice. The oxide has 6 O atoms beyond its formula for each interface. So thin a glass lies partly in layers along the electrodes. The learned potential PET-MAD melted the oxide and cooled it over 19 ps to its bulk's density, with springs that kept the electrode whole and the layers from mixing. r²SCAN took the lowest of 3 such stacks, tried 14 local disturbances on it (none of the last round lowered it by over 0.06 eV), and relaxed its atoms and period. It is one model, and a real interface has many structures. A barrier comes from a straight line through the oxide's inner potentials, extended towards the metal, though in a glass they can bend. ", "method": "XPS binding energies by ΔSCF in VASP 6.6.1, with plane waves to 420 eV and PAW potentials, in the meta-GGA r²SCAN, the meta-GGA LAK and the GGA PBEsol, each self-consistent. A binding energy is the total energy with one core electron taken from one atom, less the ground state's, with the atoms held. The valence electrons relax about the hole. The hole is spherical and has no spin, and the other core electrons are frozen, so there are no multiplets, spin–orbit splittings, satellites or widths. The structures were relaxed beforehand in our DFT code's r²SCAN. The runs have the one k-point (¼, ¼, 0), 0.2 eV of Gaussian smearing and no spin. The electron goes to the Fermi level, so the cell stays neutral. The hole's periodic images are removed by this study's own model of a Gaussian charge between grounded plates, with the oxide's calculated optical permittivity. The metal's electrons screen the hole, partly on its own atom, whose gain is counted in the bands within about 1 eV of the Fermi level. Holes are made only in the metal and within about 5.5 Å of it, since in so small a cell a further one and its images can pull the oxide's conduction band down to the Fermi level. The defect has the lowest form that a search found near its site, from starts that were built by rule or proposed by learned potentials. It's named as it was built, and its bonds show what it became. Only a few of the added and near atoms have a hole. Most near ones were picked for a bond to an added atom or for the largest change of their potential in our DFT code, so they aren't typical. The Fermi level sets its charge. Its own images are removed by that model too, with the static permittivity and a charge that is fitted to the far atoms' levels. The PAW files are Al_GW, N, O and Ti_sv. Where mixing didn't settle, a run went on by direct minimisation, and any error from FEXCP is that first try's.", "known_errors": "Against measurements, this study's HSE06 values (r²SCAN's at metals) were off on average by 0.32 eV (28.4%) in 55 shifts of atoms at interfaces or defects (with the right sign in 50 of the 51 of 0.3 eV or more), 0.33 eV (12.1%) in 16 shifts between layers (with the right sign in 16 of the 16 of 0.3 eV or more) and 0.42 eV (42% of a typical shift of 1 eV) in 38 lines counted from another element's or from a metal's Fermi level. Our marks are 25% with nine right signs in ten for each of the first two groups, and 0.5 eV for the third. By those, the first misses. Without GeO₂'s values, whose miss led us to change Ge's PAW file, the first group was 0.29 eV (26.6%) off, and the first misses. 49 more measured values have no calculated one. A measured peak's assignment to a bonding is itself often inferred, and some were measured on another shell, as Ga's and Ge's 3d. Of the shifts in the first two groups, O's 12 were 0.50 eV (32.1%) off. As a test of the frozen core, HSE06's shifts between gas molecules were set against all-electron ΔSCF in PySCF: Al 2p was, on average over 2 shifts, 0.15 eV (12%) off; Ti 2p was, in one shift, 0.29 eV (7%) too large; O 1s was, on average over 15 shifts, 0.02 eV (1%) off. The oxide's binding energies include this model's interface dipole, and are probably too high: against 18 measurements, such stacks' barriers for electrons in our DFT code's HSE06 were 0.8 eV off on average (25%) with oxidised interfaces and 1.3 eV (42%) with stoichiometric ones, mostly too low. In r²SCAN, in two stacks on Ru, a 4 × 4 mesh of k-points lowered the metal's line by 0.12 to 0.13 eV, which can be most of a metal atom's shift, and six of the oxide's by up to 0.06 eV (6% of a shift of 1 eV). In four stacks, twice the area moved eight of the oxide's lines by −0.07 to +0.12 eV. It raised most those whose hole draws part of an electron into the oxide, as happens where the barrier is low. ", "conventions": "A shift is positive where the binding energy is higher, and counts from a layer's mean line in the clean stack: Al 2p and O 1s from that of the amorphous Al₂O₃ and Ti 2p from that of the electrode. A mean line is that of the layer's regular inner atoms, with their mean initial state and the mean screening of up to three of them. In the oxide they are those 3 to 5.5 Å from the metal, which screens them more than it would a thick film, and so unevenly that this zero is uncertain by a few tenths of an eV. A shift's initial-state part is that of the core's Kohn–Sham level in the ground state, and its final-state part is the rest, which comes from how the hole is screened. Each binding energy is calculated as a difference from the same line in a gas, and put on an absolute scale by the measured Al 2p at 79.33 eV in Al(C₅H₇O₂)₃ (as given in Schaaf, Lawrence Berkeley Laboratory preprint LBL-4176, 1975, on an old scale that is probably about 0.2 eV low), Ti 2p₃/₂ at 465.4 eV in TiCl₄ (as given in Kahk, Faraday Discuss., 236, 364, 2022) and O 1s at 539.9 eV in H₂O (as given in Huang, J. Chem. Theory Comput., 20, 7990, 2024). A shift uses no measured value. Bader charges are our DFT code's, in r²SCAN, without the hole. Atoms keep their numbers in the clean stack. A depth counts from the plane that divides two layers, which an interface's own atoms can lie on either side of. Added atoms follow the last. A change is an atom's binding energy with the defect, less its own in the clean stack. Places in Å count from the defect's centre, with z across the layers.", "mean_lines_of_the_clean_stack": [{"line": "Ti 2p", "layer": "electrode", "inner_atoms": 13, "of_which_a_hole_counts_in_the_mean": 1, "shift_eV": "the zero", "Ti 2p₃/₂ binding energy from the Fermi level, eV": {"r²SCAN": 455.04, "LAK": 454.91, "PBEsol": 455.49}, "standard_deviation_of_their_initial_state_shifts_in_PBEsol_eV": 0.03}, {"line": "Al 2p", "layer": "amorphous Al₂O₃", "inner_atoms": 20, "of_which_a_hole_counts_in_the_mean": 3, "shift_eV": "the zero", "Al 2p binding energy from the Fermi level, eV": {"r²SCAN": 74.41, "LAK": 74.45, "PBEsol": 74.41}, "standard_deviation_of_their_initial_state_shifts_in_PBEsol_eV": 0.33, "part of the line that is screening by the other layers, in the continuum model, eV": -0.52}, {"line": "O 1s", "layer": "amorphous Al₂O₃", "inner_atoms": 29, "of_which_a_hole_counts_in_the_mean": 3, "shift_eV": "the zero", "O 1s binding energy from the Fermi level, eV": {"r²SCAN": 530.75, "LAK": 530.79, "PBEsol": 530.82}, "standard_deviation_of_their_initial_state_shifts_in_PBEsol_eV": 0.58, "part of the line that is screening by the other layers, in the continuum model, eV": -0.48}], "the_same_atoms_in_the_clean_stack": [{"atom": "Al277", "place": "2.9 Å into the amorphous Al₂O₃ from the electrode's outer plane at interface 1", "bonds_angstrom": {"O306": 1.745, "O207": 1.78, "O302": 1.789, "O229": 1.836}, "bader_charge": 2.58, "Al 2p shift, eV": {"r²SCAN": -0.17, "LAK": -0.19, "PBEsol": -0.15}, "parts_of_PBEsol's_shift_eV": {"initial_state": -0.03, "final_state": -0.12}, "Al 2p binding energy from the Fermi level, eV": {"r²SCAN": 74.24, "LAK": 74.26, "PBEsol": 74.26}, "its_gain_of_electrons_with_the_hole_in_r²SCAN": 0.0}, {"atom": "Ti117", "place": "in the electrode's outer plane at interface 1", "bonds_angstrom": {"O302": 1.913, "N106": 2.075, "N112": 2.109, "N113": 2.137, "N107": 2.171, "N83": 2.178}, "bader_charge": 2.04, "Ti 2p shift, eV": {"r²SCAN": 0.88, "LAK": 0.93, "PBEsol": 0.73}, "parts_of_PBEsol's_shift_eV": {"initial_state": 0.6, "final_state": 0.13}, "Ti 2p₃/₂ binding energy from the Fermi level, eV": {"r²SCAN": 455.92, "LAK": 455.85, "PBEsol": 456.21}}, {"atom": "O178", "place": "4.1 Å into the amorphous Al₂O₃ from the electrode's outer plane at interface 1", "bonds_angstrom": {"Al148": 1.748, "Al174": 1.838, "Al139": 1.929}, "bond_angles_degrees": [102, 119, 129], "bader_charge": -1.71, "O 1s shift, eV": {"r²SCAN": -0.3, "LAK": -0.29, "PBEsol": -0.28}, "parts_of_PBEsol's_shift_eV": {"initial_state": -0.32, "final_state": 0.04}, "O 1s binding energy from the Fermi level, eV": {"r²SCAN": 530.45, "LAK": 530.5, "PBEsol": 530.54}, "its_gain_of_electrons_with_the_hole_in_r²SCAN": 0.0}, {"atom": "O233", "place": "1.8 Å into the amorphous Al₂O₃ from the electrode's outer plane at interface 1", "bonds_angstrom": {"Ti124": 1.808, "Al212": 1.836, "Al175": 1.925}, "bond_angles_degrees": [94, 109, 157], "bader_charge": -1.43, "O 1s shift, eV": {"r²SCAN": -0.72, "LAK": -0.75, "PBEsol": -0.71}, "parts_of_PBEsol's_shift_eV": {"initial_state": 0.38, "final_state": -1.09}, "O 1s binding energy from the Fermi level, eV": {"r²SCAN": 530.03, "LAK": 530.03, "PBEsol": 530.12}, "its_gain_of_electrons_with_the_hole_in_r²SCAN": -0.01}], "with_the_defect": [{"place": "1.9 Å into the amorphous Al₂O₃ from the electrode's outer plane at interface 1", "new_bonds_angstrom": {"Al148–O290": 1.97, "O178–Al277": 1.92}, "broken_bonds_angstrom": {"Al264–O269": 2.54}, "atoms_with_a_hole": [{"atom": "Al277", "which": "2.8 Å from the defect's centre", "place": "3.3 Å into the amorphous Al₂O₃ from the electrode's outer plane at interface 1", "bonds_angstrom": {"O306": 1.749, "O229": 1.754, "O207": 1.766, "O178": 1.918}, "bader_charge": 2.57, "Al 2p shift, eV": {"r²SCAN": 0.46, "LAK": 0.48, "PBEsol": 0.42}, "parts_of_PBEsol's_shift_eV": {"initial_state": 0.47, "final_state": -0.05}, "Al 2p binding energy from the Fermi level, eV": {"r²SCAN": 74.87, "LAK": 74.92, "PBEsol": 74.83}, "its_gain_of_electrons_with_the_hole_in_r²SCAN": 0.0, "change_eV": {"r²SCAN": 0.63, "LAK": 0.66, "PBEsol": 0.56}, "parts_of_PBEsol's_change_eV": {"initial_state": 0.5, "final_state": 0.06}}, {"atom": "Ti117", "which": "2.2 Å from the defect's centre", "place": "0.3 Å into the electrode from the electrode's outer plane at interface 1", "bonds_angstrom": {"N83": 1.932, "N106": 2.058, "N112": 2.072, "N113": 2.137, "N107": 2.154}, "bader_charge": 1.89, "Ti 2p shift, eV": {"r²SCAN": 0.31, "LAK": 0.34, "PBEsol": 0.22}, "parts_of_PBEsol's_shift_eV": {"initial_state": 0.19, "final_state": 0.03}, "Ti 2p₃/₂ binding energy from the Fermi level, eV": {"r²SCAN": 455.34, "LAK": 455.25, "PBEsol": 455.7}, "change_eV": {"r²SCAN": -0.57, "LAK": -0.6, "PBEsol": -0.51}, "parts_of_PBEsol's_change_eV": {"initial_state": -0.41, "final_state": -0.1}}, {"atom": "O178", "which": "4.6 Å from the defect's centre", "place": "4.0 Å into the amorphous Al₂O₃ from the electrode's outer plane at interface 1", "bonds_angstrom": {"Al148": 1.817, "Al174": 1.901, "Al277": 1.918, "Al139": 2.137}, "bader_charge": -1.73, "O 1s shift, eV": {"r²SCAN": 0.85, "LAK": 0.84, "PBEsol": 0.82}, "parts_of_PBEsol's_shift_eV": {"initial_state": 0.87, "final_state": -0.05}, "O 1s binding energy from the Fermi level, eV": {"r²SCAN": 531.6, "LAK": 531.63, "PBEsol": 531.64}, "its_gain_of_electrons_with_the_hole_in_r²SCAN": 0.0, "change_eV": {"r²SCAN": 1.15, "LAK": 1.13, "PBEsol": 1.1}, "parts_of_PBEsol's_change_eV": {"initial_state": 1.19, "final_state": -0.09}}, {"atom": "O233", "which": "2.5 Å from the defect's centre", "place": "1.8 Å into the amorphous Al₂O₃ from the electrode's outer plane at interface 1", "bonds_angstrom": {"Al175": 1.804, "Al212": 1.818, "Ti124": 1.909}, "bond_angles_degrees": [97, 112, 148], "bader_charge": -1.55, "O 1s shift, eV": {"r²SCAN": -0.2, "LAK": -0.19, "PBEsol": -0.24}, "parts_of_PBEsol's_shift_eV": {"initial_state": 0.57, "final_state": -0.81}, "O 1s binding energy from the Fermi level, eV": {"r²SCAN": 530.55, "LAK": 530.59, "PBEsol": 530.59}, "its_gain_of_electrons_with_the_hole_in_r²SCAN": 0.0, "change_eV": {"r²SCAN": 0.53, "LAK": 0.56, "PBEsol": 0.47}, "parts_of_PBEsol's_change_eV": {"initial_state": 0.19, "final_state": 0.28}}], "near_atoms_angstrom": {"Ti117": [0.31, 0.07, -2.17], "Al175": [-2.19, -0.46, 0.28], "O233": [-1.39, -2.03, -0.07], "O207": [0.39, -1.82, 1.92], "O272": [-2.31, 1.35, -0.02], "N113": [-1.79, -0.32, -2.03], "Al277": [2.02, -1.35, 1.43], "N112": [0.7, -1.96, -2.05], "N107": [-0.17, 2.17, -2.03], "O202": [1.44, 2.66, 0.19], "O306": [2.34, 0.28, 1.96], "N106": [2.31, 0.53, -2.0], "O150": [-2.35, -1.06, 2.0], "Ti118": [-2.14, 1.76, -1.86], "O229": [3.01, -1.57, 0.0], "Ti124": [-1.37, -2.43, -1.93], "Al212": [-1.34, -2.65, 1.64], "O178": [3.01, -2.86, 2.1]}, "PBEsol's initial-state changes of the near atoms' lines, with no hole, eV": {"Ti117 2p": -0.41, "Al175 2p": 0.0, "O233 1s": 0.19, "O207 1s": 0.54, "O272 1s": 0.19, "N113 1s": 0.18, "Al277 2p": 0.5, "N112 1s": 0.16, "N107 1s": 0.15, "O202 1s": 0.08, "O306 1s": 0.32, "N106 1s": 0.07, "O150 1s": 0.5, "Ti118 2p": 0.18, "O229 1s": -0.07, "Ti124 2p": 0.17, "Al212 2p": 0.35}}], "agreement_of_the_functionals_on_the_changes": {"margin": 0.1, "all methods": {"on_each_atom's_sign": {"agree": 4, "disagree": 0}, "on_each_pair's_order": {"agree": 5, "disagree": 0, "too_close_to_tell": 1}}, "LAK against r²SCAN": {"on_each_atom's_sign": {"agree": 4, "disagree": 0}, "on_each_pair's_order": {"agree": 5, "disagree": 0, "too_close_to_tell": 1}, "mean_difference": 0.0025, "mean_absolute_difference_as_percent_of_the_mean_size": 3.8, "mean_absolute_difference_in_changes_between_atoms_as_percent_of_their_mean_size": 4.4}, "PBEsol against r²SCAN": {"on_each_atom's_sign": {"agree": 4, "disagree": 0}, "on_each_pair's_order": {"agree": 5, "disagree": 0, "too_close_to_tell": 1}, "mean_difference": -0.03, "mean_absolute_difference_as_percent_of_the_mean_size": 8.3, "mean_absolute_difference_in_changes_between_atoms_as_percent_of_their_mean_size": 7.6}}, "median minutes for one hole on 32 CPUs, with each functional starting from the last one's orbitals": {"PBEsol": 8.8, "r²SCAN": 6.6, "LAK": 4.9}, "run_times": ["single points of the ground state in VASP, in PBEsol, then r²SCAN, then LAK, 2 runs (311 to 312 atoms): 1,322 to 1,737 s each on 32 vCPUs (AMD EPYC).", "single points with a core hole in VASP, in PBEsol, then r²SCAN, then LAK, 15 runs (311 to 312 atoms): 826 to 1,605 s each on 32 vCPUs (AMD EPYC, Intel Xeon)."]}